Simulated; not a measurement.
{"step": "cyclo[C(CH3)CH2CH2CHCH]* → MeCpH* + H*", "abbreviations": {"MeCpH": "1-methylcyclopentadiene, C6H8"}, "face": "Rh(211)", "about": "Part of a network of reactions for the thermal atomic layer deposition of Rh on itself. The slab was cut from the crystal at rev-vdW-DF2's lattice (a = 3.811 Å), and is 8.4 Å thick, with its lowest 50% of atoms held. It has (111) terraces three atoms wide, between (100) steps. In rev-vdW-DF2's tests of this slab with Cl, CO and an adatom, a finer k-mesh than the energies' moved an energy of adsorption by up to 0.02 eV (1.3%), a wider cell (where the site was the same) by 0.006 eV (0.4%), and more held layers by 0.03 eV (1.7%), where the percentages are of those energies' mean size. The clean slab has no moment in rev-vdW-DF2, but r²SCAN+rVV10 has a magnetic state that is 2 meV an atom lower, which isn't used.", "method": "Plane-wave PAW DFT in our DFT code. rev-vdW-DF2 made the structures and vibrations, from starts that learned potentials proposed, and r²SCAN+rVV10, optB88-vdW and RPBE are single points on those structures. optB88-vdW is close kin to rev-vdW-DF2, so their agreement shows little, and RPBE has no dispersion, so it binds large fragments too weakly. A star marks what is adsorbed. Each fragment is alone in its cell on a clean face, where a film that grows is crowded and rough. Energies are electronic, with no zero-point energy unless they say so. The slab is Rh72, with its lowest 36 atoms held, in a cell of 1.07 nm² by 25 Å, with a dipole correction. Its k-mesh is 2×2 shifted for structures and 3×3 for energies, which are extrapolated from a Gaussian smearing of 0.2 eV. Each energy had a search for lower electronic states. rev-vdW-DF2's also tested for a magnet, and the other methods have spin only where it found one. Wavenumbers are with the slab held still, so by the reduced mass the stretch of a bond to one of its atoms is too low, by up to about half where that atom is much the lighter. Reactants and products are each at their lowest found, and apart, from runs that aren't among those timed here. Atoms count as bonded within 1.22 times the sum of their covalent radii plus 0.1 Å, and hollows of different stacking aren't told apart.", "search": "The learned potential PET-MAD began 18 scans and 40 guesses with the bonds half made, and refined the lowest, which it also tried at 24 other places. Another learned potential climbed from 32 copies of the lowest tops. DFT tried 2 of the lowest paths, and a lower one may exist. Moves between sites and conformers are taken to be faster than the step. One calculator jumped between all these structures, which is the likely cause of any warning on its trajectory's energy.", "known_errors": ["Against 15 barriers of small molecules on Ru, Rh, Ir and NiAl, derived from measurements (three are those of functionals that match molecular beams, one of them RPBE), the mean absolute error was 0.41 eV (46% of the mean size) in rev-vdW-DF2, 0.50 (55%) in r²SCAN+rVV10, 0.35 (39%) in optB88-vdW and 0.16 (18%) in RPBE. On average rev-vdW-DF2 put the 7 from the gas 0.56 eV (77%) too low, the 5 splittings on the surface 0.29 eV (31%) too low and the 3 recombinations 0.28 eV (22%) too high. In rev-vdW-DF2, 29 differences between them of over 0.2 eV (0.87 on average) were 58% off, and 86% had the right sign. So rev-vdW-DF2 missed our pass mark (0.2 eV and 25%, with differences under 50% off and 85% right in sign). RPBE met it. Trends between faces are barely tested. No measured case had a halogen, a precursor or a large ligand, or was on Mo or a silicide.", "A random 162 steps were searched again on PET-MAD alone, about three times as hard and from another seed. In rev-vdW-DF2 its top was over 0.1 eV lower (about 14% of a typical barrier) in 24, and that much higher in 11. Only 10 of the lower ones were converged saddles that lead to the products, and those were at most 0.5 eV lower.", "As a test of the program alone, VASP made r²SCAN+rVV10 single points on the same structures for 1099 steps of smaller fragments without spin. Its barriers differed from our DFT code's by a mean 0.004 eV (0.6% of their mean size), and by at most 0.03."], "outcome": "The top is a saddle that was converged on DFT's forces, with a negative curvature along its mode. DFT relaxations from its two sides gave the structures before and after it. Those could stop at 0.05 eV/Å, so either may be a shelf and no true minimum.", "top_above_the_reactants_eV": {"rev-vdW-DF2": 0.18, "r²SCAN+rVV10": 0.16, "optB88-vdW": 0.28, "RPBE": 0.34, "range": "0.18 eV, 75% of their mean size (0.12 eV without RPBE)"}, "reaction_energy_eV": {"rev-vdW-DF2": -0.48, "r²SCAN+rVV10": -0.54, "optB88-vdW": -0.42, "RPBE": -0.34, "range": "0.20 eV, 45% of their mean size (0.12 eV without RPBE)", "signs": "agree"}, "rates": {"about": "By transition-state theory, at kT/h over the highest in free energy of the top and the two sides, with no tunnelling, diffusion or count of equivalent paths. Where two fragments meet, a constant is per site, and is to be multiplied by both coverages. The adsorbate's atoms vibrate harmonically on a rigid slab, with imaginary modes and those under 50 cm⁻¹ raised to that, which understates the entropy of what is loosely bound.", "°C": [200, 300, 400], "forward": {"rev-vdW-DF2_zero_point_change_to_the_top_eV": -0.13, "rev-vdW-DF2_prefactor_over_the_top_at_300_°C_per_s": "1.7e+12", "log10_rate_constant_per_s": {"rev-vdW-DF2": [11.6, 11.8, 11.9], "r²SCAN+rVV10": [11.8, 11.9, 12.0], "optB88-vdW": [10.6, 10.9, 11.1], "RPBE": [9.9, 10.4, 10.7], "range": [1.9, 1.5, 1.3], "range_without_RPBE": [1.2, 1.0, 0.9]}}, "backward": {"rev-vdW-DF2_zero_point_change_to_the_top_eV": 0.0, "rev-vdW-DF2_prefactor_over_the_top_at_300_°C_per_s": "5.2e+12", "log10_rate_constant_per_s": {"rev-vdW-DF2": [5.7, 6.9, 7.8], "r²SCAN+rVV10": [5.3, 6.6, 7.5], "optB88-vdW": [5.3, 6.6, 7.5], "RPBE": [5.5, 6.8, 7.7], "range": [0.4, 0.3, 0.3], "range_without_RPBE": [0.4, 0.3, 0.3]}}}, "in_rev-vdW-DF2": {"apart": {"cyclo[C(CH3)CH2CH2CHCH]*": "C to 1 Rh (×3)", "MeCpH*": "C to 1 Rh (×4)", "H*": "H to 2 Rh"}, "along_the_path": {"before": {"eV_against_the_top_on_the_structures_mesh": -0.09, "parting_C10–H11_Å": 1.17, "bonded": "C to 1 Rh (×4); H to 1 Rh"}, "top": {"eV_against_the_top_on_the_structures_mesh": 0.0, "parting_C10–H11_Å": 1.46, "bonded": "C to 1 Rh (×4); H to 1 Rh"}, "after": {"eV_against_the_top_on_the_structures_mesh": -0.44, "parting_C10–H11_Å": 2.72, "bonded": "C to 1 Rh (×4); H to 2 Rh"}}, "at_the_top": {"bonds_to_the_slab_Å": {"C5–Rh(s)": [2.15], "C6–Rh(s)": [2.18], "C8–Rh(s)": [2.12], "C10–Rh(s)": [2.23], "H11–Rh(s)": [1.71]}, "own_bonds_Å": {"C1–C5": 1.5, "C5–C6": 1.43, "C6–C8": 1.47, "C8–C10": 1.47, "C5–C13": 1.52, "C10–C13": 1.53}, "bader_charge_e": -0.02, "bader_charges_e": {"C1": 0.02, "C5": -0.06, "C6": -0.09, "C8": -0.09, "C10": -0.08, "C13": 0.04}, "work_function_eV": {"clean": 5.15, "with_it": 4.2}, "d_band_centre_of_the_bonded_atoms_when_clean_eV": -1.6, "largest_move_of_a_slab_atom_Å": 0.12, "wavenumbers_cm-1": "782i 65 100 108 180 211 247 316 340 385 454 571 585 654 746 791 822 847 894 920 937 968 1000 1025 1066 1129 1140 1203 1237 1278 1298 1344 1383 1394 1407 1428 1605 2855 2876 2907 2909 2975 3050 3076 3088", "structure_Å": "C1 0.00 0.00 2.55; H2 0.24 0.95 2.05; H3 0.14 0.15 3.63; H4 -1.08 -0.22 2.39; C5 0.87 -1.11 2.04; C6 0.55 -2.51 2.11; H7 -0.41 -2.91 2.44; C8 1.78 -3.31 2.11; H9 1.84 -4.29 2.59; C10 2.92 -2.39 2.00; H11 3.51 -2.25 0.67; H12 3.87 -2.65 2.49; C13 2.38 -0.97 2.19; H14 2.61 -0.64 3.22; H15 2.82 -0.22 1.50; Rh(s) 0.34 -1.77 0.07; Rh(s) 2.46 -3.49 0.11"}}, "run_times": ["a search for a fragment's poses with the learned potential PET-MAD (87 atoms): 1,015 s on 16 vCPUs (Intel Xeon).", "a search for a step's saddles with the learned potential PET-MAD (87 atoms): 623 s on 16 vCPUs (AMD EPYC).", "rev-vdW-DF2 search for a saddle and its ends in our DFT code, with the learned potential PET-MAD choosing the steps (87 atoms): 522 s on 16 vCPUs (AMD EPYC).", "rev-vdW-DF2 relaxation of a slab in our DFT code (72 atoms): 34 s on 16 vCPUs (AMD EPYC).", "rev-vdW-DF2 single point on a slab in our DFT code, with a search for lower electronic states, 3 runs (72 to 87 atoms): 25 to 539 s each on 16 vCPUs (AMD EPYC, Intel Xeon).", "r²SCAN+rVV10 single point on a slab in our DFT code, with a search for lower electronic states, 2 runs (72 to 87 atoms): 122 to 149 s each on 16 vCPUs (AMD EPYC).", "optB88-vdW single point on a slab in our DFT code, with a search for lower electronic states, 2 runs (72 to 87 atoms): 38 to 179 s each on 16 vCPUs (AMD EPYC, Intel Xeon).", "RPBE single point on a slab in our DFT code, with a search for lower electronic states, 2 runs (72 to 87 atoms): 29 to 85 s each on 16 vCPUs (AMD EPYC, Intel Xeon).", "searches for saddles and their ends with a learned potential, and not DFT (87 atoms): 22 s on one shared H100.", "rev-vdW-DF2 force constants of an adsorbate by finite differences in our DFT code, 3 runs (87 atoms): 872 to 1,581 s each on 16 vCPUs (Intel Xeon)."]}